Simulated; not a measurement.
{"formula": "Pr3Os", "space_group": "Pnma", "property": "electric field gradients and quadrupole couplings", "method": {"name": "r²SCAN", "program": "our DFT code", "known_error": "These runs use's own PAW data, which differ from the ground state's."}, "notes": ["The gradients are for atoms at rest. Vzz is the tensor's principal value of largest size. A coupling is the size of eQVzz/h, for the isotope's tabulated quadrupole moment Q (Stone, IAEA, INDC(NDS)-0833, 2021). A site's number counts its element's sites in the structure's order.", "Spin–orbit coupling is left out, which can move the gradients at and beside Os. In our tests it moved some heavy elements' by next to nothing, and Bi's in Bi₂Se₃ by over half.", "We haven't compared a gradient at Os with measurement, so the known error doesn't cover it.", "In our tests on five metals of lanthanides with 4f in the core, each relaxed in both codes, our DFT code's and VASP's gradients at atoms other than the lanthanide and Pt differed by up to a quarter, and small ones and their asymmetries by more.", "Any hyperfine field from the 4f moments of Pr is left out.", "The remaining notes are on the crystal's structure and ground state.", "Pr is calculated as trivalent, with its 4f electrons held in the core, so their moment and levels are left out. Its PAW file is pslibrary's, regenerated with an added f projector that was set by agreement with VASP.", "The ground state's values with spin–orbit coupling are our DFT code's without it, plus the changes that VASP finds in r²SCAN, since our DFT code can't add it with our PAW files that hold 4f electrons in the core."], "values": {"sites": {"Pr1": {"Vzz_1e21_V_per_m2": null}, "Pr2": {"Vzz_1e21_V_per_m2": null}, "Os": {"Vzz_1e21_V_per_m2": 13.7, "asymmetry": 0.69, "Vzz_axis": "at 15° to its shortest bond (to Pr)", "isotope": "189Os", "quadrupole_coupling_size_MHz": 285, "highest_NQR_line_MHz": 153}}}, "structure": {"cell": {"a": 7.507, "b": 9.763, "c": 6.646}, "sites": [["Pr", "4c", 0.0482, 0.25, 0.1411], ["Pr", "8d", 0.1726, 0.0678, 0.6736], ["Os", "4c", 0.3891, 0.25, 0.9541]], "relaxed_in": "r²SCAN", "starting_structure": "a calculated one from the Materials Project"}, "ground_state": {"method": "r²SCAN", "program": "our DFT code", "energy_above_hull_meV_per_atom": 6, "magnetic_order_without_4f_moments": null}, "notes_on_the_results": {"notes": ["In 10²¹ V/m², Vzz comes out as +7.96 (asymmetry 0.57) at Pr1 and −8.85 (asymmetry 0.55) at Pr2. That isn't given as a value, since the 4f electrons are frozen as a round shell, which leaves out their own gradient.", "By Löwdin's projections in our DFT code, Os's d orbitals hold 7.24 electrons, and dxy + dx²−y² − (dxz + dyz)/2 − dz² is −0.01, with z along the axis of Vzz. These counts move charge from anions to cations, so they compare only between sites with like neighbours, and to about 0.03 electron. A positive imbalance makes Vzz more positive, but uneven p orbitals, which aren't counted, often outweigh it."]}, "run_times": {"this_property": ["Our DFT code, r²SCAN single point with electric field gradients (16 atoms, 420 k-points): 3.6 min on 4 vCPUs (Intel Xeon).", "Our DFT code, r²SCAN single point with electric field gradients on a coarser k-mesh as a check (16 atoms, 200 k-points): 30 s on 4 vCPUs (AMD EPYC).", "Our DFT code, r²SCAN single point (16 atoms, 200 k-points): 21 s on 16 vCPUs (AMD EPYC).", "Together these used 22 vCPU-minutes."]}}